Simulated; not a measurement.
{"fragment": "COOH", "formula": "CHO2", "covered_by": "chd*, 2 in the cell, or 1.3 a nm²", "abbreviations": {"chd": "1,3-cyclohexadiene, C6H8"}, "face": "Ru(0001)", "about": "Part of a network of reactions for the thermal atomic layer deposition of Ru on itself. The slab was cut from the crystal at rev-vdW-DF2's lattice (a = 2.711, c = 4.276 Å), and is 6.4 Å thick, with its lowest 50% of atoms held. In rev-vdW-DF2's tests of this slab with Cl, CO and an adatom, a finer k-mesh than the energies' moved an energy of adsorption by up to 0.01 eV (0.5%), a wider cell (where the site was the same) by 0.01 eV (0.6%), and more held layers by 0.07 eV (3.3%), where the percentages are of those energies' mean size.", "method": "Plane-wave PAW DFT in our DFT code. rev-vdW-DF2 made the structures and vibrations, from starts that learned potentials proposed, and r²SCAN+rVV10, optB88-vdW and RPBE are single points on those structures. optB88-vdW is close kin to rev-vdW-DF2, so their agreement shows little. RPBE has no dispersion, so it binds large fragments too weakly, to the slab and to each other. A star marks what is adsorbed. Energies are electronic, with no zero-point energy unless they say so. PET-MAD ran with D3 dispersion. The slab is Ru100, with its lowest 50 atoms held, in a cell of 1.59 nm² by 22.5 Å, with a dipole correction. Its k-mesh is 2×2 shifted for structures and 3×3 shifted for energies, which are extrapolated from a Gaussian smearing of 0.2 eV. Each energy had a search for lower electronic states. rev-vdW-DF2's also tested for a magnet, and the other methods have spin only where it found one. In a bond or a structure the slab's atoms are marked (s) and the layer's (l), and z is from the slab's highest atom under the layer alone. Atoms count as bonded within 1.22 times the sum of their covalent radii plus 0.1 Å, and hollows of different stacking aren't told apart. Wavenumbers are with the slab held still, so by the reduced mass the stretch of a bond to one of its atoms is too low, by up to about half where that atom is much the lighter. The layer is held still too, so the stretch of a heavy atom's bond to one of its light atoms can be several times too low. The layer's copies are spectators, and whatever the equation names is added to them. Every structure has that same count, which stay whole on the slab but are arranged anew, and its energy is taken against the layer alone, as its own search arranged it, which needn't be the lowest way. What is added can squeeze the spectators into the rest of a small cell, which can cost more than on a wide face at this coverage. Only a metal atom that is added, bare or in a complex, may bond to spectators, and not if one of its ligands is their like. Any other bond to one counts as another species, and so as another step. Whether such a layer would form, or last at a process's temperature, isn't tested here.", "the_layer_alone_in_rev-vdW-DF2": {"copies_by_their_bonds": {"C to 1 Ru (×3); C to 2 Ru; H to 1 Ru": 2}}, "known_errors": ["Against 9 binding energies of H, O and small molecules on Ru, Rh and Ir, derived from measurements, the mean absolute error was 0.33 eV (29% of the mean size) in rev-vdW-DF2, 0.49 (43%) in r²SCAN+rVV10, 0.33 (29%) in optB88-vdW and 0.29 (25%) in RPBE. In rev-vdW-DF2, all of them were too strong. RPBE's error is mostly that of NH₃ and two alkanes, which it binds too weakly or not at all. In rev-vdW-DF2, 7 differences between them of over 0.2 eV (0.61 on average) were 25% off, and 100% had the right sign. So rev-vdW-DF2 missed our pass mark (0.2 eV and 25%, with differences under 50% off and 85% right in sign). Trends between faces are barely tested. No measured case had a halogen, a precursor or a large ligand, or was on Mo or a compound.", "That check is of clean faces. Among spectators only two values were checked, water's binding among O on Ru and CO's barrier to burning among O on Rh (with 0.44 of a layer, against the measured 0.5), and the mean absolute error was 0.18 eV (20% of the mean size) in rev-vdW-DF2, 0.33 (37%) in r²SCAN+rVV10, 0.18 (21%) in optB88-vdW and 0.27 (30%) in RPBE. These are too few for a pass.", "A lower arrangement may exist. A fragment that is no step's reactant has seldom had such a start.", "Of 161 random states and tops on covered faces, a search twice as long from another seed found one lower by over 0.1 eV for 29 (18%), by 1.12 eV at most, and only a higher one for 25. It found one for 1 of the 2 that had none.", "In 14 random cases with no spin in the narrower cells, VASP's r²SCAN+rVV10 gave the saddles' heights over their two ends within 0.008 eV of this program's on average (1.0% of their mean size), and 0.04 eV at worst."], "search": "The learned potential PET-MAD relaxed 73 starts, and then 32 changes to the lowest. Some were set aside, as it bonded to a spectator (2 starts); a spectator broke up (2 starts). Another learned potential relaxed the lowest again. DFT relaxed 4 of the proposed structures.", "reaction": "2 H2O(g) + CH4(g) → COOH* + 3.5 H2(g)", "its_energy_eV": {"covered": {"rev-vdW-DF2": 0.98, "r²SCAN+rVV10": 1.09, "optB88-vdW": 0.89, "RPBE": 2.01, "range": "1.12 eV, 90% of their mean size (0.20 eV without RPBE)", "signs": "agree"}, "clean": {"rev-vdW-DF2": 1.01, "r²SCAN+rVV10": 1.11, "optB88-vdW": 0.96, "RPBE": 1.88}}, "rise_from_the_clean_face_eV": {"rev-vdW-DF2": -0.04, "r²SCAN+rVV10": -0.02, "optB88-vdW": -0.07, "RPBE": 0.14, "range": "0.21 eV, of values near zero (0.05 eV without RPBE)", "signs": "differ, but only by RPBE's"}, "in_rev-vdW-DF2": {"bonded": "O to 1 Ru; C to 1 Ru", "bonded_on_the_clean_face": "O to 1 Ru; C to 1 Ru", "bonds_to_the_slab_Å": {"O1–Ru(s)": [2.17], "C2–Ru(s)": [2.03]}, "own_bonds_Å": {"O1–C2": 1.27, "C2–O3": 1.35, "O3–H4": 0.98}, "bader_charge_e": -0.48, "bader_charges_e": {"O1": -1.11, "C2": 1.15, "O3": -1.08, "H4": 0.56}, "work_function_eV": {"the_layer_alone": 4.05, "with_it": 4.27}, "wavenumbers_cm-1": "81 118 153 251 337 467 609 685 1082 1197 1408 3509", "to_the_nearest_spectators_Å": ["C2–H(l) 2.56", "O1–H(l) 2.61"], "structure_Å": "O1 0.00 0.00 1.97; C2 0.40 -1.19 1.78; O3 0.46 -1.95 2.89; H4 0.69 -2.85 2.59; Ru(s) -0.32 0.52 -0.11; Ru(s) 0.99 -1.81 -0.07; H(l) 2.87 -1.03 2.45; H(l) -0.41 2.54 2.41"}, "notes": ["Some of the clean face's values are from a cell of another width."], "run_times": ["a search for a fragment's layers with the learned potential PET-MAD (226 atoms): 4,389 s on 16 vCPUs (AMD EPYC).", "anneals by molecular dynamics, and relaxations with a learned potential, and not DFT (128 atoms): 90 s on one shared H100.", "relaxations with a learned potential, and not DFT, 2 runs (128 to 132 atoms): 2 s each on one shared H100.", "rev-vdW-DF2 relaxation of a slab in our DFT code, 9 runs (128 to 132 atoms): 242 to 778 s each on 16 vCPUs (AMD EPYC, Intel Xeon).", "rev-vdW-DF2 single point on a slab in our DFT code, with a search for lower electronic states, 4 runs (128 to 132 atoms): 69 to 1,173 s each on 16 vCPUs (AMD EPYC).", "a search for a fragment's poses with the learned potential PET-MAD (104 atoms): 451 s on 16 vCPUs (AMD EPYC).", "a search for a fragment's poses among spectators with the learned potential PET-MAD (132 atoms): 335 s on 16 vCPUs (AMD EPYC).", "r²SCAN+rVV10 single point on a slab in our DFT code, with a search for lower electronic states, 2 runs (128 to 132 atoms): 369 to 467 s each on 16 vCPUs (AMD EPYC, Intel Xeon).", "optB88-vdW single point on a slab in our DFT code, with a search for lower electronic states, 2 runs (128 to 132 atoms): 107 to 189 s each on 16 vCPUs (AMD EPYC, Intel Xeon).", "RPBE single point on a slab in our DFT code, with a search for lower electronic states, 2 runs (128 to 132 atoms): 175 to 198 s each on 16 vCPUs (Intel Xeon).", "rev-vdW-DF2 force constants of an adsorbate by finite differences in our DFT code (132 atoms): 1,681 s on 16 vCPUs (Intel Xeon)."]}